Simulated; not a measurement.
{"formula": "MnPt5Bi", "space_group": "P4/mmm", "property": "plasma frequency and Fermi velocity", "method": {"name": "r²SCAN", "program": "The DFT code and BoltzTraP2 26.3.1", "known_error": "In our tests on 28 metals, its plasma frequencies missed the measured ones by 13% in the median and were mostly too high, most of all in the magnets Fe and FeSn, at 1.7 and 2.6 times the measured."}, "notes": ["BoltzTraP2 interpolated the bands from 2556 irreducible k-points. The sums over the Fermi surface are at 300 K, without spin–orbit coupling. The plasma frequency is Drude's, unscreened. All electrons are taken to have one mean free path λ, which isn't calculated. Correlations that make electrons heavier are left out.", "These are the figures of the magnetic order that is given, and can change much with that order.", "The remaining notes are on the crystal's structure and ground state.", "r²SCAN can give a metal moments that are too large, or that the real one lacks, and can choose the wrong order."], "values": {"plasma_frequency_eV": 4.59, "rms_fermi_velocity_1e5_m_per_s": 5.52, "resistivity_times_mean_free_path_1e-16_ohm_m2": 14.7, "lowest_plasma_frequency_eV": 4.53, "highest_plasma_frequency_eV": 4.7, "resistivity_times_mean_free_path_along_best_axis_1e-16_ohm_m2": 14.4, "resistivity_times_mean_free_path_along_worst_axis_1e-16_ohm_m2": 15.5, "spin_polarisation_of_current_percent": 36}, "structure": {"cell": {"a": 3.93, "c": 7.952}, "sites": [["Mn", "1a", 0, 0, 0], ["Pt", "1c", 0.5, 0.5, 0], ["Pt", "4i", 0, 0.5, 0.2439], ["Bi", "1d", 0.5, 0.5, 0.5]], "relaxed_in": "r²SCAN", "starting_structure": "a calculated one from the Alexandria database"}, "ground_state": {"method": "r²SCAN", "program": "dft", "energy_above_hull_meV_per_atom": 53, "magnetic_order": "ferromagnetic"}, "notes_on_the_results": {"notes": ["The plasma frequency is 4.53 eV in the ab plane and 4.70 along c, with a root mean square of 4.59.", "The resistivity times λ is 14.4 × 10⁻¹⁶ Ω m² in the ab plane and 15.5 along c, with a harmonic mean of 14.7.", "The mean plasma frequency is 3.78 eV for the majority spin and 2.60 eV for the minority spin, which add in squares. In these sums the two spins have 0.25 and 0.22 states per eV and atom, with root-mean-square velocities of 6.23 and 4.59 × 10⁵ m/s. With one relaxation time, the current's spin polarisation is 36%, in favour of the majority spin."]}, "run_times": {"this_property": ["r²SCAN single point with band energies, 14 runs (7 atoms, 784 k-points, spin-polarised): from 13 s (bands at 72 k-points) to 33 s (bands at 512 k-points) on 16 vCPUs (AMD EPYC), summing to 5.0 min.", "BoltzTraP2, band interpolation and Boltzmann transport, 5 runs (7 atoms, 11 bands): from 10 s (72 irreducible k-points) to 61 s (2,556 irreducible k-points) on 4 vCPUs (AMD EPYC), summing to 2.0 min.", "Together these used 87 vCPU-minutes."]}}